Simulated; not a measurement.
{"formula": "Mg3Rh2Pd", "space_group": "Cmmm", "property": "electric field gradients and quadrupole couplings", "method": {"name": "r²SCAN", "program": "our DFT code", "known_error": "In our tests on 74 crystals, 83 quadrupole couplings of various elements lay typically 10% from the measured ones, and within 25% four times in five, though small ones can be far off."}, "notes": ["The gradients are for atoms at rest. Vzz is the tensor's principal value of largest size. A coupling is the size of eQVzz/h, for the isotope's tabulated quadrupole moment Q (Stone, IAEA, INDC(NDS)-0833, 2021). A site's number counts its element's sites in the structure's order.", "The gradient at Pd is what is left of large parts that cancel. In our repeats of gradients over 0.3 × 10²¹ V/m² that passed our other checks, our DFT code's and VASP's sizes differed by over a quarter at 3 of 36 sites of Pd and 12 of 55 of Pt."], "caution": "Some of these results are doubtful; see the notes after them.", "values": {"sites": {"Mg1": {"Vzz_1e21_V_per_m2": 0.57, "asymmetry": 0.26, "Vzz_axis": "along a", "isotope": "25Mg", "quadrupole_coupling_size_MHz": 2.75, "highest_NQR_line_MHz": 0.813}, "Mg2": {"Vzz_1e21_V_per_m2": 0.26, "asymmetry": 0.86, "Vzz_axis": "along b", "isotope": "25Mg", "quadrupole_coupling_size_MHz": 1.24, "highest_NQR_line_MHz": 0.335}, "Rh": {"Vzz_1e21_V_per_m2": -0.98, "asymmetry": 0.07}, "Pd": {"Vzz_1e21_V_per_m2": 2.66, "asymmetry": 0.23, "isotope": "105Pd", "quadrupole_coupling_size_MHz": 42.5, "highest_NQR_line_MHz": 12.6}}}, "structure": {"cell": {"a": 4.371, "b": 13.115, "c": 3.138}, "sites": [["Mg", "2a", 0, 0, 0], ["Mg", "4i", 0, 0.3303, 0], ["Rh", "4j", 0, 0.165, 0.5], ["Pd", "2c", 0.5, 0, 0.5]], "relaxed_in": "r²SCAN", "starting_structure": "a calculated one from the Alexandria database"}, "ground_state": {"method": "r²SCAN", "program": "our DFT code", "energy_above_hull_meV_per_atom": 0, "magnetic_order": "none"}, "notes_on_the_results": {"notes": ["At Rh and Pd, a coarser mesh of k-points may change the gradient by up to a quarter, or by 0.04 × 10²¹ V/m² where it is small.", "Where the asymmetry is near 1, Vzz's sign and axis say little."]}, "run_times": {"this_property": ["Our DFT code, r²SCAN single point with electric field gradients (6 atoms, 4,500 k-points): 15 s on 16 vCPUs (AMD EPYC).", "Our DFT code, r²SCAN single point with electric field gradients (6 atoms, 2,112 k-points): 27 s on 4 vCPUs (AMD EPYC).", "Together these used 5.8 vCPU-minutes."]}}